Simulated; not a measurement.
{"material": "amorphous Al₃₆La₂₄Si₂₃Hf₁₇ oxide", "family": "amorphous high-κ oxides", "design": {"base": "Al", "second": "La", "second_percent": 24, "third": "Si", "third_percent": 23, "fourth": "Hf", "fourth_percent": 17, "nitrogen": 0}, "nominal_atomic_percent": {"Al": 13.33, "Hf": 6.3, "La": 8.89, "O": 62.96, "Si": 8.52}, "method": "One cell of this glass, which learned potentials quenched from the melt and DFT then relaxed. One cell's values scatter about the glass's. Springs kept the hot anions from pairing. So fast a quench leaves more disorder than a real glass has, and the composition may really crystallise or unmix. VASP then calculated the cells in r²SCAN+rVV10 at one k-point, without spin. A cell counts as relaxed if no force is over 0.15 eV/Å. A learned potential proposes how the ions follow a strain or a field, and directions in which it slides are pinned. That can leave one cell's modulus a fifth too high. The moduli are Voigt's averages, an upper bound. Neighbours are counted within 1.32 times the cation's usual distance to its three nearest anions, and their means are over the cations. The mean bond length averages each kind of bond's median. The formation energy is from the elements' crystals and molecules, whose runs had their own cutoff and k-meshes, with no correction. The electrons' responses are plain r²SCAN's. The spectrum is of independent electrons on a finer mesh, with the empty bands raised by HSE06's shift. Tauc's line is fitted where α is 30,000 to 200,000 per cm, and no gap is given where it ends well below the cells' lowest transitions. The index is at 633 nm, from ε∞ in a finite field, with that spectrum's dispersion.", "check_against_measurements": {"summary": "Against measurements on dense films and bulk glasses of oxides and oxynitrides, this method's mean error, and its root-mean-square error in a change, were: density 1% low and 5% (45 cases); Young's modulus 18% low and 21% (29 cases); index 1% high and 3% (34 cases); dielectric constant κ 3% low and 37% (76 cases); Tauc gap 13% low and 23% (31 cases, and 1 with no value). Over amorphous materials of all sorts, they were 1% high and 2% for 50 bond lengths, and 1% high and 13% for 53 coordination numbers. No formation energy or thermal conductivity was compared.", "properties": {"density": {"bar": "met", "least_change_taken_as_resolved": "12%"}, "Young's modulus": {"bar": "missed, with an error in a change of 21% (23% among films), against a bar of 11% and 64% for predicting no change", "least_change_taken_as_resolved": "26%"}, "refractive index": {"bar": "missed, with an error in a change of 4.1% among films, against a bar of 3.5% and 19% for predicting no change", "least_change_taken_as_resolved": "7%"}, "dielectric constant κ": {"bar": "missed, with an error in a change of 37% (45% among films), against a bar of 15% and 90% for predicting no change", "least_change_taken_as_resolved": "57%"}, "Tauc gap": {"bar": "missed, with an error in a change of 23%, against a bar of 9% and 39% for predicting no change", "least_change_taken_as_resolved": "26%"}, "mean bond length": {"bar": "missed, with an error in a change of 2.7% among films, against a bar of 2% and 22% for predicting no change", "least_change_taken_as_resolved": "4%"}, "mean coordination number": {"bar": "missed, with an error in a change of 13% (15% among films), against a bar of 10% and 69% for predicting no change", "least_change_taken_as_resolved": "17%"}}}, "atoms_in_the_cell": {"Al": 13, "Hf": 6, "La": 9, "O": 61, "Si": 8}, "density_g_per_cm3": 4.91, "youngs_modulus_gpa": 84.209, "mean_coordination": 5.083, "mean_bond_length_angstrom": 2.038, "formation_energy_ev_per_atom": -3.39, "bulk_modulus_gpa": 69.413, "shear_modulus_gpa": 32.443, "failures": [], "structure_from_the_learned_potential": {"cubic_cell_side_angstrom": 10.988, "positions_angstrom": {"Al": [[4.811, 2.12, 6.502], [0.298, 9.731, 9.553], [7.559, 6.851, 1.963], [1.291, 2.01, 7.831], [7.517, 2.325, 10.631], [10.748, 4.854, 7.408], [7.818, 10.206, 2.343], [7.6, 2.577, 2.565], [5.702, 0.547, 1.372], [5.465, 0.425, 9.282], [5.494, 8.55, 8.02], [9.971, 3.263, 4.614], [9.902, 9.132, 1.256]], "Hf": [[4.325, 5.175, 2.418], [6.83, 4.472, 4.5], [4.712, 7.365, 4.931], [2.439, 4.715, 6.417], [4.636, 8.583, 1.976], [3.32, 10.419, 4.253]], "La": [[1.53, 7.445, 1.929], [2.156, 8.129, 7.303], [10.37, 9.024, 4.746], [9.665, 4.673, 10.938], [0.034, 1.394, 1.389], [9.102, 7.844, 8.846], [6.648, 10.446, 5.715], [7.741, 3.208, 7.475], [2.469, 3.866, 10.541]], "O": [[0.073, 8.505, 8.186], [4.577, 0.672, 5.46], [8.222, 9.993, 4.071], [6.233, 10.0, 8.593], [0.05, 9.212, 2.577], [4.362, 0.901, 2.385], [4.004, 0.006, 10.245], [2.304, 1.279, 3.725], [9.212, 10.765, 1.32], [8.396, 0.705, 7.049], [3.721, 7.635, 0.419], [10.834, 6.891, 3.98], [4.981, 9.276, 3.954], [4.757, 8.829, 6.452], [3.682, 3.333, 6.982], [8.496, 2.747, 1.045], [2.347, 2.148, 1.248], [7.007, 3.907, 9.918], [9.652, 5.381, 8.686], [10.296, 6.247, 1.544], [2.935, 9.56, 2.415], [2.381, 1.704, 9.182], [8.319, 2.934, 4.126], [5.836, 6.915, 2.216], [9.854, 3.797, 6.285], [8.349, 8.403, 1.766], [4.969, 4.511, 0.546], [1.152, 3.787, 7.909], [5.639, 1.604, 7.99], [6.866, 7.451, 7.726], [8.328, 5.901, 3.288], [1.929, 10.1, 8.748], [2.783, 5.962, 9.489], [7.599, 5.389, 6.223], [8.556, 1.832, 9.351], [4.07, 8.129, 8.896], [10.425, 4.303, 3.287], [9.56, 10.316, 9.211], [7.506, 5.876, 0.452], [10.869, 1.768, 4.297], [1.594, 3.632, 4.966], [2.54, 5.279, 1.496], [3.484, 6.425, 6.213], [5.489, 6.263, 9.817], [6.189, 1.215, 10.791], [6.139, 9.837, 1.449], [9.015, 7.751, 6.403], [5.111, 5.404, 4.411], [6.189, 3.027, 5.758], [3.766, 3.407, 3.166], [1.966, 9.374, 5.188], [10.699, 8.535, 10.806], [3.547, 7.07, 3.228], [0.883, 6.036, 6.782], [1.132, 10.943, 10.821], [7.041, 0.936, 2.464], [6.727, 7.581, 5.079], [0.263, 3.187, 10.988], [6.397, 3.847, 2.646], [10.753, 1.325, 8.155], [1.721, 1.324, 6.272]], "Si": [[1.374, 2.033, 4.894], [9.315, 0.698, 8.39], [3.971, 6.925, 9.958], [7.584, 7.015, 6.305], [9.996, 5.836, 3.107], [6.219, 5.129, 10.721], [3.257, 2.052, 2.546], [2.455, 0.209, 9.834]]}}, "structure_relaxed_by_dft": {"cubic_cell_side_angstrom": 10.941, "positions_angstrom": {"Al": [[4.768, 2.131, 6.499], [0.243, 9.931, 9.384], [7.536, 6.851, 1.955], [1.278, 1.862, 7.902], [7.605, 2.256, 10.599], [10.654, 4.735, 7.454], [7.768, 10.179, 2.267], [7.52, 2.544, 2.55], [5.588, 0.51, 1.275], [5.449, 0.458, 9.259], [5.486, 8.539, 7.936], [9.864, 3.22, 4.631], [9.867, 9.151, 1.137]], "Hf": [[4.285, 5.177, 2.384], [6.771, 4.47, 4.466], [4.649, 7.355, 4.869], [2.409, 4.724, 6.548], [4.61, 8.528, 1.889], [3.335, 10.393, 4.171]], "La": [[1.502, 7.437, 1.885], [2.151, 8.166, 7.269], [10.353, 9.046, 4.709], [9.603, 4.647, 10.908], [0.025, 1.427, 1.488], [9.183, 7.82, 8.705], [6.624, 10.431, 5.631], [7.64, 3.26, 7.488], [2.46, 3.809, 10.496]], "O": [[0.021, 8.84, 7.891], [4.539, 0.693, 5.443], [8.186, 9.987, 4.005], [6.15, 10.013, 8.499], [0.033, 9.224, 2.498], [4.345, 0.887, 2.428], [4.075, 0.045, 10.438], [2.291, 1.317, 3.754], [9.162, 10.776, 1.26], [8.43, 0.743, 6.996], [3.75, 7.49, 0.351], [10.854, 6.891, 3.948], [4.973, 9.244, 3.873], [4.714, 8.81, 6.384], [3.64, 3.315, 7.052], [8.515, 2.71, 1.087], [2.373, 2.133, 1.261], [7.031, 3.837, 9.927], [9.509, 5.294, 8.66], [10.252, 6.22, 1.538], [2.925, 9.535, 2.322], [2.467, 1.612, 9.183], [8.23, 2.887, 4.117], [5.814, 6.894, 2.224], [9.771, 3.692, 6.32], [8.329, 8.397, 1.692], [4.925, 4.475, 0.526], [1.041, 3.624, 7.982], [5.62, 1.653, 7.986], [6.894, 7.494, 7.656], [8.306, 5.925, 3.297], [2.07, 9.946, 8.918], [2.809, 5.845, 9.305], [7.566, 5.386, 6.165], [8.676, 1.905, 9.285], [4.092, 8.038, 8.801], [10.366, 4.293, 3.35], [9.226, 10.204, 9.26], [7.455, 5.847, 0.472], [10.824, 1.773, 4.295], [1.6, 3.641, 5.065], [2.496, 5.242, 1.463], [3.398, 6.413, 6.147], [5.501, 6.126, 9.672], [6.252, 1.196, 10.712], [6.108, 9.77, 1.373], [9.006, 7.724, 6.269], [5.066, 5.408, 4.378], [6.115, 3.052, 5.745], [3.76, 3.423, 3.19], [1.999, 9.317, 5.115], [10.696, 8.572, 10.628], [3.509, 7.066, 3.157], [0.824, 5.986, 6.958], [1.096, 0.034, 10.839], [6.942, 0.916, 2.404], [6.67, 7.579, 5.024], [0.265, 3.176, 0.036], [6.367, 3.863, 2.598], [10.875, 0.804, 8.356], [1.643, 1.274, 6.297]], "Si": [[1.36, 2.05, 4.936], [9.239, 0.622, 8.39], [3.992, 6.806, 9.825], [7.562, 7.012, 6.223], [9.972, 5.831, 3.118], [6.209, 5.062, 10.677], [3.259, 2.064, 2.578], [2.506, 0.17, 9.969]]}}, "run_times": ["melt and quench on the learned potential PET-MAD-S 1.6 (with VASP's single points, to correct its pressure), 6 runs (97 to 100 atoms): 4,135 to 7,070 s each on 4 vCPUs (AMD EPYC, Intel Xeon).", "r²SCAN+rVV10 relaxation in VASP, 6 runs (97 to 100 atoms): 348 to 3,296 s each on 16 vCPUs (AMD EPYC, Intel Xeon).", "r²SCAN response to a field in VASP, 4 runs (97 to 100 atoms): 1,736 to 2,923 s each on 16 vCPUs (AMD EPYC, Intel Xeon).", "r²SCAN+rVV10 force constants in VASP, 4 runs (97 to 100 atoms): 627 to 1,079 s each on 16 vCPUs (AMD EPYC, Intel Xeon).", "r²SCAN+rVV10 elastic constants in VASP, 6 runs (97 to 100 atoms): 883 to 2,195 s each on 16 vCPUs (AMD EPYC, Intel Xeon).", "HSE06 levels in VASP, 4 runs (97 to 100 atoms): 222 to 340 s each on 16 vCPUs (AMD EPYC, Intel Xeon).", "r²SCAN optical spectrum in VASP, 4 runs (97 to 100 atoms): 501 to 1,101 s each on 16 vCPUs (AMD EPYC, Intel Xeon)."]}